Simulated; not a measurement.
{"formula": "ZnCoP2O7", "space_group": "P-1", "property": "magnetic ground state among collinear orders", "method": {"name": "r²SCAN+U (U = 2.3 eV on Co)", "program": "dft", "known_error": "On oxides and halides with a U in our tests, it told rightly whether a magnet has a net moment or is an antiferromagnet in 158 of 184, missed measured ordered moments by 0.3 μB on average, and gave an order to 10 of 11 that really have none. Its competing phases and elements may have used any of our builds. Put on one zero, their energies agreed within 0.13 meV per atom in nine of ten, but about one magnetic run in fifty ended in another state."}, "notes": ["The moments are spins alone, and a site's is that within a sphere whose radius is about 0.4 of its atom's shortest bond.", "A label such as O5 counts that element's sites, in the structure's order.", "In our tests on oxides, the gap in r²SCAN with a U missed measured ones by 0.5 eV on average, and was about as often too wide as too narrow."], "caution": "Some of these results are doubtful; see the notes after them.", "structure": {"cell": {"a": 6.155, "b": 6.373, "c": 6.713, "alpha": 67.73, "beta": 78.72, "gamma": 81.14}, "sites": [["Zn", "2i", 0.0589, 0.2218, 0.2842], ["Co", "2i", 0.3471, 0.4009, 0.7302], ["P", "2i", 0.1485, 0.709, 0.2688], ["P", "2i", 0.41, 0.8584, 0.8263], ["O", "2i", -0.0085, 0.5783, 0.2172], ["O", "2i", 0.0298, 0.8687, 0.3853], ["O", "2i", 0.2751, 0.7176, 0.762], ["O", "2i", 0.2596, 0.8805, 0.046], ["O", "2i", 0.3263, 0.5426, 0.386], ["O", "2i", 0.366, 0.2669, 0.1043], ["O", "2i", 0.4241, 0.1006, 0.678]], "relaxed_in": "r²SCAN+U (U = 2.3 eV on Co)", "starting_structure": "a calculated one from the Materials Project"}, "values": {"magnetic_order": "antiferromagnetic", "kind_of_order_is_decided_in_this_method": true, "net_moment_μB_per_formula_unit": 0.0, "site_moments_μB": {"Co": [2.62, -2.62], "O5": [0.04, -0.04]}, "list_of_orders": [{"order": "the ground state's order (spins opposed in none of the Co–Co pairs at 3.19 Å, none at 5.01 Å, all at 5.33 Å and all at 5.36 Å)", "energy_meV_per_magnetic_atom": -2.0}, {"order": "spins opposed in none of the Co–Co pairs at 3.19 Å, all at 5.01 Å, none at 5.33 Å and none at 5.36 Å", "energy_meV_per_magnetic_atom": -1.4}, {"order": "spins opposed in none of the Co–Co pairs at 3.19 Å, all at 5.01 Å, all at 5.33 Å and none at 5.36 Å", "energy_meV_per_magnetic_atom": -1.4}, {"order": "spins opposed in all of the Co–Co pairs at 3.19 Å, none at 5.01 Å, all at 5.33 Å and none at 5.36 Å", "energy_meV_per_magnetic_atom": -1.3}, {"order": "parallel spins", "energy_meV_per_magnetic_atom": 0}]}, "ground_state": {"method": "r²SCAN+U", "program": "dft", "energy_above_hull_meV_per_atom": 18}, "notes_on_the_results": {"notes": ["By their coarse meshes of k-points, the list's energies can be several meV off.", "The crystal lies 18 meV per atom above another structure of this formula, one from the Materials Project in space group P2_1/c.", "Spins are parallel out to 5.01 Å, and opposed in all of the Co–Co pairs at 5.33 Å and in all at 5.36 Å. The spins form alternating (1 −1 0) layers, 4.0 Å apart.", "This is the lowest state found from 22 collinear starts. The list's distances and energies, per Co, are from rougher runs with fewer k-points, on the structure relaxed from parallel spins. With the full k-points, and relaxed only where that promised a gain, this state lies 2.0 meV per Co below parallel spins. Relaxing this order promised next to no gain, so its structure is the one to which the parallel start relaxed. The list leaves out further states, from −1.2 up.", "The electrons with a U may settle in several states, and this is the lowest that a search found in this cell."]}}